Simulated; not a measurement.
{"formula": "Sc4PtAl", "space_group": "F-43m", "property": "magnetic ground state among collinear orders", "method": {"name": "r²SCAN", "program": "dft", "known_error": "On metals with no moment on V to Ni or in an f shell in our tests, it told rightly whether a magnet has a net moment or is an antiferromagnet in 4 of 7, gave moments to 7 of 18 that have no magnetic order, and made weak magnets' moments several times too large. Its competing phases and elements may have used any of our builds. Put on one zero, their energies agreed within 0.13 meV per atom in nine of ten, but about one magnetic run in fifty ended in another state."}, "notes": ["The moments are spins alone, and a site's is that within a sphere whose radius is about 0.4 of its atom's shortest bond.", "A label such as Sc1 counts that element's sites, in the structure's order.", "The values with spin–orbit coupling rest on a further run, with no atom moved and the spins started along c. All the others leave it out.", "The polarisation is averaged over about 0.1 eV."], "caution": "Some of these results are doubtful; see the notes after them.", "structure": {"cell": {"a": 12.694}, "sites": [["Sc", "16e", 0.1066, 0.1066, 0.1066], ["Sc", "24f", 0.3134, 0, 0], ["Sc", "24g", 0.5545, 0.25, 0.25], ["Pt", "16e", 0.8937, 0.8937, 0.8937], ["Al", "16e", 0.3311, 0.3311, 0.3311]], "relaxed_in": "r²SCAN", "starting_structure": "a calculated one from the Alexandria database"}, "values": {"magnetic_order": "ferromagnetic", "kind_of_order_is_decided_in_this_method": true, "net_moment_μB_per_formula_unit": 0.99, "magnetisation_T": 0.09, "site_moments_μB": {"Sc1": 0.09, "Sc2": 0.21, "Sc3": 0.06}, "spin_polarisation_at_fermi_level_percent": 15, "with_spin_orbit": {"sizes_of_spin_moments_μB": {"Sc": {"from": 0.04, "to": 0.15}}, "net_spin_moment_μB_per_formula_unit": 0.72}, "without_it_on_the_same_k_points": {"sizes_of_spin_moments_μB": {"Sc": {"from": 0.06, "to": 0.2}}, "net_spin_moment_μB_per_formula_unit": 0.98}, "list_of_orders": [{"order": "parallel spins", "energy_meV_per_magnetic_atom": 0}, {"order": "no moments", "energy_meV_per_magnetic_atom": 11.1}]}, "ground_state": {"method": "r²SCAN", "program": "dft", "energy_above_hull_meV_per_atom": 10}, "notes_on_the_results": {"notes": ["By their coarse meshes of k-points, the list's energies can be several meV off.", "DFT often gives a metal weak moments that the real one lacks, so this one's may not be real.", "This is the lowest state found from eight collinear starts. The list's distances and energies, per magnetic atom, are from rougher runs with fewer k-points, on the structure relaxed from parallel spins. With the two compared states relaxed and with the full k-points, the best other state lies 9.6 meV per magnetic atom higher. The atoms that count as magnetic here are 3/8 of the Sc."]}}